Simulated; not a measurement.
{"formula": "Mn3Ir", "space_group": "Pmmn", "property": "magnetic ground state among collinear orders", "method": {"name": "r²SCAN", "program": "dft", "known_error": "On metals of V to Ni other than oxides and halides in our tests, it told rightly whether a magnet has a net moment or is an antiferromagnet in 82 of 96, made strong magnets' net moments 14% too large on average, and gave moments to 13 of 22 that have no magnetic order. Its competing phases and elements may have used one too. Put on one zero, their energies agreed within 0.13 meV per atom in nine of ten, but about one magnetic run in fifty ended in another state."}, "notes": ["The moments are spins alone, and a site's is that within a sphere whose radius is about 0.4 of its atom's shortest bond.", "A label such as Mn1 counts that element's sites, in the structure's order.", "The values with spin–orbit coupling rest on a further run, with no atom moved and the spins started along c. All the others leave it out.", "Moments that are too large can reverse the polarisation's sign, as they do in iron.", "In our tests r²SCAN made most magnetic metals' net moments too large, a few by over half. A weak moment can be several times too large, and even a large one may not be real.", "r²SCAN's large moments on Mn made several metals' volumes over 5% too large in our tests."], "caution": "Some of these results are doubtful; see the notes after them.", "values": {"magnetic_order": "ferrimagnetic", "kind_of_order_is_decided_in_this_method": true, "net_moment_μB_per_formula_unit": 3.91, "magnetisation_T": 0.8, "site_moments_μB": {"Mn1": -3.77, "Mn2": 3.73, "Ir": 0.2}, "spin_polarisation_at_fermi_level_percent": -31, "with_spin_orbit": {"sizes_of_spin_moments_μB": {"Mn": 3.73, "Ir": 0.19}, "net_spin_moment_μB_per_formula_unit": 3.89}, "without_it_on_the_same_k_points": {"sizes_of_spin_moments_μB": {"Mn": 3.74, "Ir": 0.2}, "net_spin_moment_μB_per_formula_unit": 3.91}, "list_of_orders": [{"order": "the ground state's order (spins opposed in all of the Mn1–Mn2 pairs at 2.62 Å, all at 2.70 Å, none of the Mn2–Mn2 pairs at 2.78 Å and none of the Mn1–Mn1 pairs at 4.41 Å)", "energy_meV_per_magnetic_atom": 0}, {"order": "spins opposed in 3/4 of the Mn1–Mn2 pairs at 2.62 Å, 3/4 at 2.70 Å, half of the Mn2–Mn2 pairs at 2.78 Å and none of the Mn1–Mn1 pairs at 4.41 Å", "energy_meV_per_magnetic_atom": 28}, {"order": "spins opposed in half of the Mn1–Mn2 pairs at 2.62 Å, half at 2.70 Å, all of the Mn2–Mn2 pairs at 2.78 Å and none of the Mn1–Mn1 pairs at 4.41 Å", "energy_meV_per_magnetic_atom": 40}]}, "structure": {"origin_choice": 2, "cell": {"a": 4.406, "b": 5.495, "c": 4.686}, "sites": [["Mn", "2a", 0.25, 0.25, 0.1562], ["Mn", "4e", 0.25, 0.5022, 0.6808], ["Ir", "2b", 0.25, 0.75, 0.1906]], "relaxed_in": "r²SCAN", "starting_structure": "a calculated one from the Alexandria database"}, "ground_state": {"method": "r²SCAN", "program": "dft", "energy_above_hull_meV_per_atom": 21}, "notes_on_the_results": {"notes": ["By their coarse meshes of k-points, the list's energies can be several meV off.", "The polarisation is averaged over about 0.1 eV, and is negative since it favours the minority spin.", "The crystal lies 21 meV per atom above another structure of this formula, one built by analogy with a form of Re₃Ir, in space group Pm-3m.", "Spins are opposed in all of the Mn1–Mn2 pairs at 2.62 Å and in all at 2.70 Å.", "This is the lowest state found from 34 collinear starts. The list's distances and energies, per Mn, are from rougher runs with fewer k-points, on the structure relaxed from parallel spins. Some spins of a parallel start turned over by themselves, so there is no relaxed parallel state to compare with. The list leaves out further states, from +44 up.", "By our own fit to the orders' energies, the couplings compete. So a non-collinear order, which this search leaves out, is likely to be lower."]}}